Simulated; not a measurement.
{"fragment": "Co(CO)2(NO)", "formula": "CoC2NO3", "face": "Co(0001)", "about": "Part of a network of reactions for the thermal atomic layer deposition of Co on itself. The slab was cut from the crystal at rev-vdW-DF2's lattice (a = 2.478, c = 4.003 Å), and is 6.0 Å thick, with its lowest 50% of atoms held. It's a magnet in rev-vdW-DF2, with up to 1.7 μB on an atom, and the learned potentials that proposed its structures take no spin. In rev-vdW-DF2's tests of this slab with Cl, CO and an adatom, a finer k-mesh than the energies' moved an energy of adsorption by up to 0.02 eV (1.2%), a wider cell (where the site was the same) by 0.01 eV (0.7%), and more held layers by 0.02 eV (0.9%), where the percentages are of those energies' mean size. r²SCAN+rVV10 makes the clean slab a stronger magnet than rev-vdW-DF2 does (1.80 μB an atom against 1.67), and can stand apart on it: counted from CH₄ and H₂, it puts a C atom 0.67 eV higher, against at most 0.13 on the pure metals without spin.", "method": "Plane-wave PAW DFT. rev-vdW-DF2 made the structures and vibrations, from starts that learned potentials proposed, and r²SCAN+rVV10, optB88-vdW and RPBE are single points on those structures. optB88-vdW is close kin to rev-vdW-DF2, so their agreement shows little, and RPBE has no dispersion, so it binds large fragments too weakly. A star marks what is adsorbed. Each fragment is alone in its cell on a clean face, where a film that grows is crowded and rough. Energies are electronic, with no zero-point energy unless they say so. The slab is Co64, with its lowest 32 atoms held, in a cell of 0.85 nm² by 25 Å, with a dipole correction. Its k-mesh is 2×2 shifted for structures and 3×3 shifted for energies, which are extrapolated from a Gaussian smearing of 0.2 eV. Each energy had a search for lower electronic states. rev-vdW-DF2's also tested for a magnet, and the other methods have spin only where it found one. Free molecules and solids were relaxed in rev-vdW-DF2 too, in cells and meshes of their own, and each method has one cutoff for them and the slab. Atoms count as bonded within 1.22 times the sum of their covalent radii plus 0.1 Å, and hollows of different stacking aren't told apart. Wavenumbers are with the slab held still, so by the reduced mass the stretch of a bond to one of its atoms is too low, by up to about half where that atom is much the lighter.", "search": "The learned potential PET-MAD relaxed 112 starts, which were made by docking it at random sites. It then tried 96 changes to the lowest. Another learned potential relaxed 144 more starts. DFT relaxed 6 of the proposed structures. Its state came from none of those searches' starts, but from a second search or a saddle's descent.", "known_errors": ["Against 9 binding energies of H, O and small molecules on Ru, Rh and Ir, derived from measurements, the mean absolute error was 0.33 eV (29% of the mean size) in rev-vdW-DF2, 0.49 (43%) in r²SCAN+rVV10, 0.33 (29%) in optB88-vdW and 0.29 (25%) in RPBE. In rev-vdW-DF2, all of them were too strong. RPBE's error is mostly that of NH₃ and two alkanes, which it binds too weakly or not at all. In rev-vdW-DF2, 7 differences between them of over 0.2 eV (0.61 on average) were 25% off, and 100% had the right sign. So rev-vdW-DF2 missed our pass mark (0.2 eV and 25%, with differences under 50% off and 85% right in sign). Trends between faces are barely tested. No measured case had a halogen, a precursor or a large ligand, or was on Mo or a compound.", "In all 26 whole reactions that were checked against tabulated enthalpies (of metal halides, carbonyls and RuO₄), all four methods put the way from the gaseous precursor to the film too far uphill, by a mean 1.6 to 1.9 eV a molecule (47% to 57% of the mean size). Their spread doesn't show this error, and how it's shared among the steps is unknown.", "A random 75 early fragments were searched again, about three times as hard and from another seed. In rev-vdW-DF2 that found a state over 0.1 eV lower (3% of a mean formation energy) in 6 of them, by at most 0.8 eV. The larger ones among them had had about 50 to 65 starts on PET-MAD, where later ones have 112."], "first_starts_that_became_something_else_on_PET-MAD": {"Co(CO)(NO)* + CO*": 5, "CoN(CO)2* + O*": 5, "Co(CO)2* + N* + O*": 1}, "formation_energy_eV": {"reaction": "Co(solid) + 2 CH4(g) + 3 H2O(g) + NH3(g) → Co(CO)2(NO)* + 8.5 H2(g)", "rev-vdW-DF2": 4.57, "r²SCAN+rVV10": 5.55, "optB88-vdW": 4.4, "RPBE": 6.5, "range": "2.10 eV, 40% of their mean size (1.15 eV without RPBE)", "signs": "agree"}, "in_rev-vdW-DF2": {"bonded": "Co to 3 Co; C to 3 Co; C to 2 Co; N to 3 Co", "bonds_to_the_slab_Å": {"Co1–Co(s)": [2.46, 2.58, 2.62], "C2–Co(s)": [1.87, 1.92, 1.97], "C4–Co(s)": [1.82, 1.95], "N6–Co(s)": [1.84, 1.86, 1.87]}, "own_bonds_Å": {"Co1–O3": 1.95, "C2–O3": 1.26, "Co1–C4": 2.23, "Co1–O5": 2.05, "C4–O5": 1.23, "Co1–O7": 2.04, "N6–O7": 1.28}, "bader_charge_e": -1.35, "bader_charges_e": {"Co1": 0.88, "C2": 0.34, "O3": -1.07, "C4": 0.44, "O5": -1.08, "N6": -0.35, "O7": -0.51}, "work_function_eV": {"clean": 5.21, "with_it": 5.44}, "d_band_centre_of_the_bonded_atoms_when_clean_eV": -1.39, "moment_of_the_cell_μB": {"clean": 106.89, "with_it": 104.15}, "largest_move_of_a_slab_atom_Å": 0.12, "wavenumbers_cm-1": "54 103 117 150 152 177 266 273 283 297 318 344 355 363 387 395 404 473 1167 1395 1538", "poses_and_their_eV_above_it_on_the_structures_mesh": [["Co to 3 Co; C to 3 Co; C to 2 Co; N to 3 Co", 0.0], ["Co to 3 Co; C to 3 Co (×2); N to 3 Co; O to 1 Co", 0.08], ["Co to 3 Co; C to 1 Co (×2)", 0.12], ["Co to 3 Co; C to 3 Co; O to 1 Co; N to 3 Co", 0.13], ["Co to 3 Co; C to 3 Co (×2); N to 2 Co; O to 1 Co", 0.23]], "structure_Å": "Co1 0.00 0.00 2.13; C2 -1.14 1.94 1.30; O3 -0.99 1.64 2.51; C4 -0.41 -2.09 1.45; O5 -0.34 -1.95 2.67; N6 2.44 -0.22 1.21; O7 2.01 -0.12 2.42; Co(s) -1.22 -0.98 0.07; Co(s) 1.23 -0.98 0.03; Co(s) 0.03 1.20 -0.02; Co(s) -2.45 1.18 0.05; Co(s) -1.21 3.36 0.07; Co(s) 0.04 -3.14 0.03; Co(s) 3.76 -0.98 0.11; Co(s) 2.50 1.21 0.03"}, "doubts": ["Some of these results are doubtful; see the notes after them."], "notes_on_the_results": {"doubts": ["It has a ligand that touches its Co only by another atom than the usual N, which is 2.62 Å away.", "In DFT 1 of its 6 starts didn't stay whole, and the lowest of those became Co(CO)(NO)* + CO*, so this minimum may be a high and short-lived one, whose energy is no guide to how strongly the face binds it."]}, "run_times": ["a search for a fragment's poses with the learned potential PET-MAD (71 atoms): 1,685 s on 16 vCPUs (Intel Xeon).", "relaxations with a learned potential, and not DFT (71 atoms): 28 s on one shared H100.", "rev-vdW-DF2 relaxation of a slab, 7 runs (64 to 71 atoms): 82 to 505 s each on 16 vCPUs (AMD EPYC, Intel Xeon).", "rev-vdW-DF2 single point on a slab, with a search for lower electronic states, 4 runs (64 to 71 atoms): 125 to 431 s each on 16 vCPUs (AMD EPYC, Intel Xeon).", "r²SCAN+rVV10 single point on a slab, with a search for lower electronic states, 2 runs (64 to 71 atoms): 301 to 381 s each on 16 vCPUs (AMD EPYC).", "optB88-vdW single point on a slab, with a search for lower electronic states, 2 runs (64 to 71 atoms): 136 to 371 s each on 16 vCPUs (AMD EPYC, Intel Xeon).", "RPBE single point on a slab, with a search for lower electronic states, 2 runs (64 to 71 atoms): 103 to 349 s each on 16 vCPUs (AMD EPYC, Intel Xeon).", "rev-vdW-DF2 force constants of an adsorbate by finite differences in the DFT code, 2 runs (71 atoms): 489 to 785 s each on 16 vCPUs (Intel Xeon)."]}